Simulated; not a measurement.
{"formula": "CaCuGe2O6", "space_group": "C2/c", "property": "magnetic ordering temperature, exchange couplings and magnons", "method": {"name": "r²SCAN+U (U = 3 eV on Cu) fit to collinear orders' energies, with a classical Monte Carlo", "program": "The DFT code and UppASD 6.0.2", "known_error": "Our tests had too few crystals with such spins to give its error."}, "notes": ["These values belong to the calculated collinear order, which may well not be the real one, and another order would have others.", "The couplings are from the energies of collinear orders, with the relaxed crystal held. 16 runs were made, in cells of up to 40 atoms. The k-meshes have 18 to 36 points.", "Without a U, this fit gave KCuF₃ five times its measured temperature, so with spins on Cu its temperatures may be far too high.", "The model leaves out anisotropy, which can hold a collinear order against a small gain.", "The Curie–Weiss temperature is much rougher than an ordering temperature, and can have the wrong sign where couplings compete.", "A coupling's neighbours are the number of such pairs that an atom of its first site has, on average.", "With the same couplings, quantum spins S would have mean-field and Curie–Weiss temperatures (S + 1)/S times as large as these classical ones.", "With a U the couplings and magnons may still be too strong. Classical spins order too low, which can hide that in the temperature.", "The remaining notes are on the crystal's structure and ground state.", "A crystal with this formula and space group has been made, but this one began from another, predicted structure, and needn't have the same arrangement of atoms.", "In our tests on ten oxides and oxychlorides of divalent Cu, the gap in r²SCAN with a U missed measured ones by 0.4 eV on average, and was from 1.0 too narrow to 0.4 too wide.", "r²SCAN+U can choose the wrong magnetic order, or give one to a crystal that really has none."], "caution": "The crystal's structure or ground state is in some doubt; see the notes after the results.", "structure": {"cell": {"a": 10.326, "b": 9.602, "c": 5.665, "beta": 110.34}, "sites": [["Ca", "4e", 0, 0.1042, 0.25], ["Cu", "4e", 0, 0.757, 0.25], ["Ge", "8f", 0.1961, 0.415, 0.2028], ["O", "8f", 0.1157, 0.258, 0.0881], ["O", "8f", 0.1242, 0.0911, 0.6726], ["O", "8f", 0.1397, 0.4615, 0.4554]], "relaxed_in": "r²SCAN+U (U = 3 eV on Cu)", "starting_structure": "a calculated one from the Alexandria database"}, "values": {"curie_temperature_K": null, "mean_field_temperature_K": null, "curie_weiss_temperature_K": 1.8, "model_keeps_the_order": false, "magnon_bandwidth_meV": null, "mean_spins_with_what_they_induce_μB": {"Cu": 1.0}, "chief_couplings": [{"pair": "Cu–Cu", "distance_Å": 4.95, "neighbours": 2, "J_meV": 0.2}, {"pair": "Cu–Cu", "distance_Å": 5.46, "neighbours": 2, "J_meV": 0.06}, {"pair": "Cu–Cu", "distance_Å": 5.67, "neighbours": 2, "J_meV": 0.01}, {"pair": "Cu–Cu", "distance_Å": 5.69, "neighbours": 2, "J_meV": 0.05}, {"pair": "Cu–Cu", "distance_Å": 6.7, "neighbours": 2, "J_meV": -0.05}, {"pair": "Cu–Cu", "distance_Å": 7.05, "neighbours": 4, "J_meV": 0.01}, {"pair": "Cu–Cu", "distance_Å": 7.84, "neighbours": 4, "J_meV": -0.02}]}, "ground_state": {"method": "r²SCAN+U", "program": "dft", "energy_above_hull_meV_per_atom": 58, "magnetic_order": "ferromagnetic", "kind_of_order_is_decided_in_this_method": false}, "notes_on_the_results": {"notes": ["They are fitted to E = −Σ J e·e over pairs of unit vectors, so a positive J favours parallel spins. There are 7 couplings, out to 7.8 Å, which take in those of longer bonds. The fit misses the energies by 0.00 meV per spin, where those energies span 0.53 meV per spin.", "All of one atom's couplings add up to: Cu +0.46 meV.", "Cooled in UppASD, the model ends in a spiral with a period of about 14 Å, 0.04 meV per spin below this order. That gain is 13.3% of the cooled state's energy. In that state the Cu–Cu pairs at 6.70 Å that are parallel in this order have a mean cosine of −0.64, and the Cu–Cu pairs at 7.84 Å that are parallel in this order have a mean cosine of +0.17.", "In a classical Monte Carlo (UppASD) the cooled state orders at 0.91 K, against 2.0 K in mean field. Since that state isn't the collinear order that was calculated, neither of its temperatures is given as a value.", "The remaining notes are on the crystal's structure and ground state.", "Another structure of this formula, a measured one (COD 2100248) in space group P2_1/c, lies 32 meV per atom below the crystal.", "The magnetic order is undecided, since the lowest states are too close to rank with confidence.", "The gap depends on the order: in r²SCAN+U and on the same k-points, another state, with opposed spins and no net moment, has a gap that is 0.15 eV wider."]}, "run_times": {"this_property": ["r²SCAN+U single point, 2 runs (20 atoms, 36 k-points, spin-polarised): 32 to 52 s each on 4 vCPUs (Intel Xeon).", "r²SCAN+U single point, 14 runs (40 atoms, spin-polarised): from 8 s (20 k-points) to 42 s (18 k-points) on 16 vCPUs, summing to 4.7 min.", "UppASD, classical Heisenberg Monte Carlo temperature scan with the model's ground state (2 spins and 18 couplings per cell, supercells of some thousands of spins): 29 s on 16 vCPUs (AMD EPYC).", "Together these used 89 vCPU-minutes."]}}